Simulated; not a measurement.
{"material": "amorphous Ti₀.₈Tm₀.₂O₁.₉ on 4H-SiC", "family": "amorphous insulators on GaN and silicon carbide", "design": {"channel": "4H-SiC", "host": "Ti", "guest": "Tm", "share": 0.2, "nitrogen": 0}, "what": "one periodic stack of amorphous Ti₀.₈Tm₀.₂O₁.₉ and 4H-SiC(0001), with two interfaces", "formula": "Ti24Tm6C120H24O69Si120", "method": "Quenched from the melt with the learned potential PET-MAD, and partly relaxed in r²SCAN (our DFT code) with the channel's inner planes held. The barriers use this stack's line-up, HSE06 edges for the channel, and dielectric-dependent PBE0 edges for the vibrating glass. The channel is two mirrored halves, whose backs are capped with hydrogen and face each other across a gap.", "check_against_measurements": {"summary": "Barriers for holes were compared with 18 photoemission values from three groups, mostly of simple oxides on GaN. A change of insulator within one group's values was 0.63 eV off, against 1.03 eV for predicting no change, but among the metal oxides alone it was hardly better than predicting no change. Barriers for electrons failed the same check (1.6 eV off, no better than no change), and oxynitrides, the interface's own dipole and the other properties are unchecked.", "properties": {"barrier for holes": {"bar": "missed, with an error in a change of 0.63 eV, where 0.5 was allowed and predicting no change gives 1.03", "least_change_taken_as_resolved": "0.65 eV"}}, "failed": {"barrier for electrons": "an error in a change of 1.63 eV, against a bar of 0.50 and 1.60 for predicting no change"}}, "known_limit": "Against 12 measured cases on GaN and SiC, ten of this method's conduction edges were within about 0.8 eV, as often high as low. MgO's was about 3 eV too low, and that of an oxide of Al and Ti 1.5 eV too high. So a change in the barrier for electrons between insulators was no better than predicting none. Where our DFT code holds a lanthanide's 4f shell in the core, it uses pslibrary's PAW files with an added f projector. That projector was set by agreement with VASP, so a repeat in VASP isn't wholly independent.", "caveats": ["The learned potential treated Tm as Lu. DFT has Tm with its 4f shell in the core, so the edges leave out any 4f levels.", "By our own rule, a cell is partly crystallised if its cations' strongest Bragg peak is over half a perfect crystal's. Glassy ones have 0.15 to 0.4 of it, and some lie between.", "The hybrid's gaps of these glasses can miss those of real films by about 2 eV either way. Silica's is 9.9 eV against a measured 8.9 (Afanas'ev and Stesmans, 2000), and MgO's barriers on GaN are 2.3 eV for holes and 0.1 for electrons, against a measured 1.2 and 2.8 (Supardan and colleagues, 2019)."], "quench_ps": 13.8, "partly_crystallised": false, "strongest_bragg_peak_of_the_cations": 0.325, "barriers_ev": {"electrons": -0.554, "holes": 2.239}, "r2scan_gap_at_one_k_point_ev": 1.59, "largest_force_left_ev_angstrom": 0.127, "structure_from_learned_potential": {"lattice_angstrom": [[9.228, 5.328, 0.0], [-9.228, 5.328, 0.0], [0.0, 0.0, 42.867]], "sites_fractional": [["Si", 0.0036, 0.5054, 0.6409], ["Si", 0.1685, 0.8376, 0.6395], ["Si", 0.0058, 0.0064, 0.64], ["Si", 0.1719, 0.3451, 0.6409], ["Si", 0.3362, 0.6739, 0.6386], ["Si", 0.3361, 0.1712, 0.6389], ["Si", 0.4999, 0.5017, 0.6389], ["Si", 0.6696, 0.8401, 0.6396], ["Si", 0.5025, 0.0054, 0.6383], ["Si", 0.6668, 0.3363, 0.6381], ["Si", 0.831, 0.6695, 0.6414], ["Si", 0.8342, 0.1697, 0.639], ["C", 0.1682, 0.6713, 0.6246], ["C", 0.3344, 0.0032, 0.6244], ["C", 0.1706, 0.1752, 0.6256], ["C", 0.3357, 0.5068, 0.6243], ["C", 0.5032, 0.8393, 0.6245], ["C", 0.5007, 0.3359, 0.6238], ["C", 0.6676, 0.6715, 0.6252], ["C", 0.8373, 0.0039, 0.6251], ["C", 0.6684, 0.17, 0.6239], ["C", 0.8354, 0.5043, 0.6258], ["C", 0.0005, 0.8358, 0.6257], ["C", 0.0017, 0.3375, 0.6258], ["Si", 0.1666, 0.6673, 0.5807], ["Si", 0.3333, 0.0003, 0.5804], ["Si", 0.1674, 0.1686, 0.5811], ["Si", 0.3335, 0.501, 0.5806], ["Si", 0.5005, 0.8341, 0.5805], ["Si", 0.4998, 0.3336, 0.5803], ["Si", 0.6671, 0.6677, 0.581], ["Si", 0.8341, 0.0003, 0.5808], ["Si", 0.6669, 0.1671, 0.5802], ["Si", 0.834, 0.5011, 0.5812], ["Si", 0.9997, 0.8333, 0.5812], ["Si", 0.0004, 0.3342, 0.5812], ["C", 0.1667, 0.5, 0.566], ["C", 0.3333, 0.8333, 0.566], ["C", 0.1667, 1.0, 0.566], ["C", 0.3333, 0.3333, 0.566], ["C", 0.5, 0.6667, 0.566], ["C", 0.5, 0.1667, 0.566], ["C", 0.6667, 0.5, 0.566], ["C", 0.8333, 0.8333, 0.566], ["C", 0.6667, 1.0, 0.566], ["C", 0.8333, 0.3333, 0.566], ["C", 0.0, 0.6667, 0.566], ["C", 0.0, 0.1667, 0.566], ["Si", 0.1667, 0.5, 0.5218], ["Si", 0.3333, 0.8333, 0.5218], ["Si", 0.1667, 1.0, 0.5218], ["Si", 0.3333, 0.3333, 0.5218], ["Si", 0.5, 0.6667, 0.5218], ["Si", 0.5, 0.1667, 0.5218], ["Si", 0.6667, 0.5, 0.5218], ["Si", 0.8333, 0.8333, 0.5218], ["Si", 0.6667, 1.0, 0.5218], ["Si", 0.8333, 0.3333, 0.5218], ["Si", 0.0, 0.6667, 0.5218], ["Si", 0.0, 0.1667, 0.5218], ["C", 0.1667, 0.6667, 0.5071], ["C", 0.3333, 0.0, 0.5071], ["C", 0.1667, 0.1667, 0.5071], ["C", 0.3333, 0.5, 0.5071], ["C", 0.5, 0.8333, 0.5071], ["C", 0.5, 0.3333, 0.5071], ["C", 0.6667, 0.6667, 0.5071], ["C", 0.8333, 0.0, 0.5071], ["C", 0.6667, 0.1667, 0.5071], ["C", 0.8333, 0.5, 0.5071], ["C", 0.0, 0.8333, 0.5071], ["C", 0.0, 0.3333, 0.5071], ["Si", 0.1667, 0.6667, 0.4631], ["Si", 0.3333, 0.0, 0.4631], ["Si", 0.1667, 0.1667, 0.4631], ["Si", 0.3333, 0.5, 0.4631], ["Si", 0.5, 0.8333, 0.4631], ["Si", 0.5, 0.3333, 0.4631], ["Si", 0.6667, 0.6667, 0.4631], ["Si", 0.8333, 0.0, 0.4631], ["Si", 0.6667, 0.1667, 0.4631], ["Si", 0.8333, 0.5, 0.4631], ["Si", 0.0, 0.8333, 0.4631], ["Si", 0.0, 0.3333, 0.4631], ["C", 1.0, 0.5, 0.4485], ["C", 0.1667, 0.8333, 0.4485], ["C", 0.0, 0.0, 0.4485], ["C", 0.1667, 0.3333, 0.4485], ["C", 0.3333, 0.6667, 0.4485], ["C", 0.3333, 0.1667, 0.4485], ["C", 0.5, 0.5, 0.4485], ["C", 0.6667, 0.8333, 0.4485], ["C", 0.5, 1.0, 0.4485], ["C", 0.6667, 0.3333, 0.4485], ["C", 0.8333, 0.6667, 0.4485], ["C", 0.8333, 0.1667, 0.4485], ["Si", 1.0, 0.5, 0.4043], ["Si", 0.1667, 0.8333, 0.4043], ["Si", 0.0, 0.0, 0.4043], ["Si", 0.1667, 0.3333, 0.4043], ["Si", 0.3333, 0.6667, 0.4043], ["Si", 0.3333, 0.1667, 0.4043], ["Si", 0.5, 0.5, 0.4043], ["Si", 0.6667, 0.8333, 0.4043], ["Si", 0.5, 1.0, 0.4043], ["Si", 0.6667, 0.3333, 0.4043], ["Si", 0.8333, 0.6667, 0.4043], ["Si", 0.8333, 0.1667, 0.4043], ["C", 0.1667, 0.6667, 0.3896], ["C", 0.3333, 0.0, 0.3896], ["C", 0.1667, 0.1667, 0.3896], ["C", 0.3333, 0.5, 0.3896], ["C", 0.5, 0.8333, 0.3896], ["C", 0.5, 0.3333, 0.3896], ["C", 0.6667, 0.6667, 0.3896], ["C", 0.8333, 0.0, 0.3896], ["C", 0.6667, 0.1667, 0.3896], ["C", 0.8333, 0.5, 0.3896], ["C", 0.0, 0.8333, 0.3896], ["C", 0.0, 0.3333, 0.3896], ["H", 0.1667, 0.6667, 0.3647], ["H", 0.3333, 0.0, 0.3647], ["H", 0.1667, 0.1667, 0.3647], ["H", 0.3333, 0.5, 0.3647], ["H", 0.5, 0.8333, 0.3647], ["H", 0.5, 0.3333, 0.3647], ["H", 0.6667, 0.6667, 0.3647], ["H", 0.8333, 0.0, 0.3647], ["H", 0.6667, 0.1667, 0.3647], ["H", 0.8333, 0.5, 0.3647], ["H", 0.0, 0.8333, 0.3647], ["H", 0.0, 0.3333, 0.3647], ["Si", 0.9978, 0.5003, 0.9987], ["Si", 0.163, 0.831, 0.0007], ["Si", 0.9959, 0.9994, 0.0009], ["Si", 0.162, 0.3313, 0.9986], ["Si", 0.3297, 0.6645, 0.9998], ["Si", 0.3244, 0.1631, 0.0008], ["Si", 0.4995, 0.5012, 0.0005], ["Si", 0.6614, 0.8339, 0.9993], ["Si", 0.4949, 0.0048, 0.0], ["Si", 0.6601, 0.332, 0.999], ["Si", 0.8311, 0.666, 0.9999], ["Si", 0.8287, 0.1662, 0.9979], ["C", 0.1644, 0.6648, 0.0147], ["C", 0.3279, 0.999, 0.0152], ["C", 0.1619, 0.1665, 0.0151], ["C", 0.3313, 0.4989, 0.0143], ["C", 0.4952, 0.8348, 0.0139], ["C", 0.4948, 0.3319, 0.0143], ["C", 0.6657, 0.6687, 0.0145], ["C", 0.8285, 0.9994, 0.0141], ["C", 0.6638, 0.1685, 0.0144], ["C", 0.8292, 0.4979, 0.0137], ["C", 0.9965, 0.8317, 0.0149], ["C", 0.996, 0.3329, 0.0136], ["Si", 0.1664, 0.666, 0.0586], ["Si", 0.3325, 0.9997, 0.0589], ["Si", 0.1659, 0.167, 0.0588], ["Si", 0.3328, 0.4997, 0.0584], ["Si", 0.4991, 0.8337, 0.0583], ["Si", 0.4992, 0.333, 0.0586], ["Si", 0.6669, 0.6674, 0.0586], ["Si", 0.8322, 0.0, 0.0583], ["Si", 0.6667, 0.1675, 0.0583], ["Si", 0.8326, 0.4991, 0.0582], ["Si", 0.9992, 0.8329, 0.0588], ["Si", 0.9991, 0.3332, 0.0579], ["C", 0.1667, 0.5, 0.0733], ["C", 0.3333, 0.8333, 0.0733], ["C", 0.1667, 1.0, 0.0733], ["C", 0.3333, 0.3333, 0.0733], ["C", 0.5, 0.6667, 0.0733], ["C", 0.5, 0.1667, 0.0733], ["C", 0.6667, 0.5, 0.0733], ["C", 0.8333, 0.8333, 0.0733], ["C", 0.6667, 1.0, 0.0733], ["C", 0.8333, 0.3333, 0.0733], ["C", 0.0, 0.6667, 0.0733], ["C", 0.0, 0.1667, 0.0733], ["Si", 0.1667, 0.5, 0.1175], ["Si", 0.3333, 0.8333, 0.1175], ["Si", 0.1667, 1.0, 0.1175], ["Si", 0.3333, 0.3333, 0.1175], ["Si", 0.5, 0.6667, 0.1175], ["Si", 0.5, 0.1667, 0.1175], ["Si", 0.6667, 0.5, 0.1175], ["Si", 0.8333, 0.8333, 0.1175], ["Si", 0.6667, 1.0, 0.1175], ["Si", 0.8333, 0.3333, 0.1175], ["Si", 0.0, 0.6667, 0.1175], ["Si", 0.0, 0.1667, 0.1175], ["C", 0.1667, 0.6667, 0.1322], ["C", 0.3333, 0.0, 0.1322], ["C", 0.1667, 0.1667, 0.1322], ["C", 0.3333, 0.5, 0.1322], ["C", 0.5, 0.8333, 0.1322], ["C", 0.5, 0.3333, 0.1322], ["C", 0.6667, 0.6667, 0.1322], ["C", 0.8333, 0.0, 0.1322], ["C", 0.6667, 0.1667, 0.1322], ["C", 0.8333, 0.5, 0.1322], ["C", 0.0, 0.8333, 0.1322], ["C", 0.0, 0.3333, 0.1322], ["Si", 0.1667, 0.6667, 0.1762], ["Si", 0.3333, 0.0, 0.1762], ["Si", 0.1667, 0.1667, 0.1762], ["Si", 0.3333, 0.5, 0.1762], ["Si", 0.5, 0.8333, 0.1762], ["Si", 0.5, 0.3333, 0.1762], ["Si", 0.6667, 0.6667, 0.1762], ["Si", 0.8333, 0.0, 0.1762], ["Si", 0.6667, 0.1667, 0.1762], ["Si", 0.8333, 0.5, 0.1762], ["Si", 0.0, 0.8333, 0.1762], ["Si", 0.0, 0.3333, 0.1762], ["C", 1.0, 0.5, 0.1908], ["C", 0.1667, 0.8333, 0.1908], ["C", 0.0, 0.0, 0.1908], ["C", 0.1667, 0.3333, 0.1908], ["C", 0.3333, 0.6667, 0.1908], ["C", 0.3333, 0.1667, 0.1908], ["C", 0.5, 0.5, 0.1908], ["C", 0.6667, 0.8333, 0.1908], ["C", 0.5, 1.0, 0.1908], ["C", 0.6667, 0.3333, 0.1908], ["C", 0.8333, 0.6667, 0.1908], ["C", 0.8333, 0.1667, 0.1908], ["Si", 1.0, 0.5, 0.2349], ["Si", 0.1667, 0.8333, 0.2349], ["Si", 0.0, 0.0, 0.2349], ["Si", 0.1667, 0.3333, 0.2349], ["Si", 0.3333, 0.6667, 0.2349], ["Si", 0.3333, 0.1667, 0.2349], ["Si", 0.5, 0.5, 0.2349], ["Si", 0.6667, 0.8333, 0.2349], ["Si", 0.5, 1.0, 0.2349], ["Si", 0.6667, 0.3333, 0.2349], ["Si", 0.8333, 0.6667, 0.2349], ["Si", 0.8333, 0.1667, 0.2349], ["C", 0.1667, 0.6667, 0.2497], ["C", 0.3333, 0.0, 0.2497], ["C", 0.1667, 0.1667, 0.2497], ["C", 0.3333, 0.5, 0.2497], ["C", 0.5, 0.8333, 0.2497], ["C", 0.5, 0.3333, 0.2497], ["C", 0.6667, 0.6667, 0.2497], ["C", 0.8333, 0.0, 0.2497], ["C", 0.6667, 0.1667, 0.2497], ["C", 0.8333, 0.5, 0.2497], ["C", 0.0, 0.8333, 0.2497], ["C", 0.0, 0.3333, 0.2497], ["H", 0.1667, 0.6667, 0.2746], ["H", 0.3333, 0.0, 0.2746], ["H", 0.1667, 0.1667, 0.2746], ["H", 0.3333, 0.5, 0.2746], ["H", 0.5, 0.8333, 0.2746], ["H", 0.5, 0.3333, 0.2746], ["H", 0.6667, 0.6667, 0.2746], ["H", 0.8333, 0.0, 0.2746], ["H", 0.6667, 0.1667, 0.2746], ["H", 0.8333, 0.5, 0.2746], ["H", 0.0, 0.8333, 0.2746], ["H", 0.0, 0.3333, 0.2746], ["Ti", 0.3382, 0.476, 0.8198], ["O", 0.1534, 0.8193, 0.9629], ["Ti", 0.0961, 0.0394, 0.9265], ["O", 0.9947, 0.1066, 0.9039], ["O", 0.0195, 0.5194, 0.6788], ["O", 0.1878, 0.0451, 0.8058], ["Ti", 0.6975, 0.7416, 0.8045], ["O", 0.3412, 0.0126, 0.726], ["O", 0.6422, 0.9027, 0.787], ["O", 0.0783, 0.4101, 0.7369], ["O", 0.034, 0.861, 0.913], ["O", 0.3378, 0.6884, 0.6771], ["O", 0.2808, 0.1462, 0.9046], ["O", 0.8324, 0.2691, 0.7811], ["O", 0.0396, 0.6335, 0.8445], ["Ti", 0.8852, 0.9007, 0.7521], ["O", 0.3363, 0.7821, 0.7837], ["O", 0.1921, 0.1474, 0.7354], ["O", 0.6585, 0.1684, 0.7274], ["O", 0.6474, 0.3199, 0.676], ["Tm", 0.3484, 0.1739, 0.7696], ["O", 0.313, 0.15, 0.9624], ["O", 0.0302, 0.0181, 0.6777], ["O", 0.5259, 0.7948, 0.9041], ["O", 0.0102, 0.1749, 0.7817], ["Tm", 0.2552, 0.7288, 0.8303], ["O", 0.5828, 0.3023, 0.7929], ["Ti", 0.5277, 0.6722, 0.8734], ["O", 0.7283, 0.0943, 0.8844], ["O", 0.5265, 0.3056, 0.7353], ["Ti", 0.9174, 0.1748, 0.8764], ["O", 0.3323, 0.6492, 0.9608], ["O", 0.6667, 0.8499, 0.6783], ["O", 0.4028, 0.9261, 0.8522], ["O", 0.8325, 0.6551, 0.9612], ["O", 0.1692, 0.4796, 0.8054], ["Ti", 0.6807, 0.5222, 0.9305], ["O", 0.4712, 0.2217, 0.8525], ["Tm", 0.5939, 0.6589, 0.7071], ["O", 0.3575, 0.6204, 0.8504], ["O", 0.5212, 0.5202, 0.962], ["O", 0.9959, 0.3721, 0.8849], ["O", 0.1063, 0.6383, 0.9057], ["O", 0.221, 0.2806, 0.8513], ["O", 0.1977, 0.694, 0.7248], ["O", 0.8318, 0.4925, 0.7454], ["O", 0.8162, 0.1533, 0.6769], ["O", 0.4823, 0.6198, 0.7944], ["Ti", 0.548, 0.089, 0.862], ["O", 0.5113, 0.8705, 0.7273], ["O", 0.6384, 0.8265, 0.961], ["Ti", 0.3772, 0.2922, 0.8763], ["O", 0.8826, 0.8977, 0.795], ["O", 0.925, 0.1158, 0.8361], ["Ti", 0.703, 0.323, 0.7575], ["O", 0.5284, 0.3581, 0.9097], ["Ti", 0.944, 0.5172, 0.8747], ["Ti", 0.2184, 0.5229, 0.7076], ["O", 0.187, 0.3805, 0.6786], ["Ti", 0.0355, 0.3542, 0.7757], ["O", 0.8406, 0.5529, 0.908], ["Ti", 0.4656, 0.1866, 0.9348], ["Ti", 0.1627, 0.0234, 0.7065], ["Ti", 0.512, 0.1928, 0.7027], ["O", 0.5128, 0.0933, 0.906], ["Ti", 0.6293, 0.4114, 0.8299], ["O", 0.7155, 0.732, 0.7511], ["O", 0.0125, 0.8592, 0.731], ["Ti", 0.1212, 0.1565, 0.816], ["O", 0.8124, 0.1549, 0.9605], ["O", 0.1766, 0.8463, 0.6785], ["O", 0.2934, 0.3161, 0.7943], ["O", 0.4967, 0.4767, 0.8505], ["O", 0.503, 0.0093, 0.6774], ["O", 0.3574, 0.5152, 0.9083], ["Tm", 0.1441, 0.4683, 0.9282], ["O", 0.159, 0.3314, 0.9612], ["Tm", 0.6449, 0.0058, 0.9313], ["Ti", 0.6991, 0.0301, 0.7069], ["O", 0.6681, 0.1119, 0.8267], ["Ti", 0.4824, 0.6492, 0.9363], ["Tm", 0.971, 0.6452, 0.7109], ["Ti", 0.4666, 0.7593, 0.7659], ["O", 0.8217, 0.6663, 0.6796], ["O", 0.009, 0.5177, 0.9606], ["O", 0.6643, 0.7796, 0.845], ["O", 0.4938, 0.0276, 0.9621], ["O", 0.8241, 0.0149, 0.732], ["O", 0.6367, 0.6383, 0.9085], ["Ti", 0.0195, 0.6988, 0.9335], ["O", 0.3406, 0.1603, 0.6776], ["O", 0.6359, 0.3322, 0.9601], ["O", 1.0, 0.0006, 0.9632], ["Ti", 0.7832, 0.0842, 0.8029], ["O", 0.3874, 0.5914, 0.7321], ["Ti", 0.3395, 0.8506, 0.7069], ["O", 0.725, 0.5912, 0.8116], ["O", 0.7631, 0.4034, 0.8529], ["O", 0.4966, 0.4942, 0.6762]]}, "structure_after_r2scan": {"lattice_angstrom": [[9.228, 5.328, 0.0], [-9.228, 5.328, 0.0], [0.0, 0.0, 42.867]], "sites_fractional": [["Si", 0.0036, 0.5013, 0.6406], ["Si", 0.1694, 0.8338, 0.6397], ["Si", 0.0072, 0.0033, 0.6402], ["Si", 0.1722, 0.3411, 0.6404], ["Si", 0.3365, 0.67, 0.6383], ["Si", 0.3376, 0.1678, 0.639], ["Si", 0.4996, 0.4977, 0.6386], ["Si", 0.6697, 0.8361, 0.6391], ["Si", 0.5033, 0.0016, 0.6381], ["Si", 0.6677, 0.3328, 0.638], ["Si", 0.832, 0.666, 0.6414], ["Si", 0.8349, 0.1657, 0.6389], ["C", 0.1686, 0.668, 0.6247], ["C", 0.3351, 0.0, 0.6246], ["C", 0.1717, 0.172, 0.6258], ["C", 0.336, 0.5035, 0.6241], ["C", 0.5035, 0.8359, 0.6244], ["C", 0.5015, 0.3328, 0.6239], ["C", 0.6681, 0.668, 0.6253], ["C", 0.8384, 0.0006, 0.6251], ["C", 0.6692, 0.167, 0.624], ["C", 0.8356, 0.5013, 0.6258], ["C", 0.0012, 0.8328, 0.626], ["C", 0.0018, 0.3339, 0.6258], ["Si", 0.1667, 0.6668, 0.5807], ["Si", 0.3334, 0.9997, 0.5805], ["Si", 0.1676, 0.168, 0.5811], ["Si", 0.3335, 0.5005, 0.5805], ["Si", 0.5005, 0.8336, 0.5803], ["Si", 0.4998, 0.3329, 0.5803], ["Si", 0.6672, 0.6671, 0.5809], ["Si", 0.8345, 0.9998, 0.5808], ["Si", 0.667, 0.1666, 0.5802], ["Si", 0.8339, 0.5005, 0.5812], ["Si", 0.9998, 0.8327, 0.5813], ["Si", 0.0003, 0.3334, 0.5811], ["C", 0.1667, 0.5, 0.566], ["C", 0.3333, 0.8333, 0.566], ["C", 0.1667, 1.0, 0.566], ["C", 0.3333, 0.3333, 0.566], ["C", 0.5, 0.6667, 0.566], ["C", 0.5, 0.1667, 0.566], ["C", 0.6667, 0.5, 0.566], ["C", 0.8333, 0.8333, 0.566], ["C", 0.6667, 1.0, 0.566], ["C", 0.8333, 0.3333, 0.566], ["C", 0.0, 0.6667, 0.566], ["C", 0.0, 0.1667, 0.566], ["Si", 0.1667, 0.5, 0.5218], ["Si", 0.3333, 0.8333, 0.5218], ["Si", 0.1667, 1.0, 0.5218], ["Si", 0.3333, 0.3333, 0.5218], ["Si", 0.5, 0.6667, 0.5218], ["Si", 0.5, 0.1667, 0.5218], ["Si", 0.6667, 0.5, 0.5218], ["Si", 0.8333, 0.8333, 0.5218], ["Si", 0.6667, 1.0, 0.5218], ["Si", 0.8333, 0.3333, 0.5218], ["Si", 0.0, 0.6667, 0.5218], ["Si", 0.0, 0.1667, 0.5218], ["C", 0.1667, 0.6667, 0.5071], ["C", 0.3333, 0.0, 0.5071], ["C", 0.1667, 0.1667, 0.5071], ["C", 0.3333, 0.5, 0.5071], ["C", 0.5, 0.8333, 0.5071], ["C", 0.5, 0.3333, 0.5071], ["C", 0.6667, 0.6667, 0.5071], ["C", 0.8333, 0.0, 0.5071], ["C", 0.6667, 0.1667, 0.5071], ["C", 0.8333, 0.5, 0.5071], ["C", 0.0, 0.8333, 0.5071], ["C", 0.0, 0.3333, 0.5071], ["Si", 0.1667, 0.6667, 0.4631], ["Si", 0.3333, 0.0, 0.4631], ["Si", 0.1667, 0.1667, 0.4631], ["Si", 0.3333, 0.5, 0.4631], ["Si", 0.5, 0.8333, 0.4631], ["Si", 0.5, 0.3333, 0.4631], ["Si", 0.6667, 0.6667, 0.4631], ["Si", 0.8333, 0.0, 0.4631], ["Si", 0.6667, 0.1667, 0.4631], ["Si", 0.8333, 0.5, 0.4631], ["Si", 0.0, 0.8333, 0.4631], ["Si", 0.0, 0.3333, 0.4631], ["C", 1.0, 0.5, 0.4485], ["C", 0.1667, 0.8333, 0.4485], ["C", 0.0, 0.0, 0.4485], ["C", 0.1667, 0.3333, 0.4485], ["C", 0.3333, 0.6667, 0.4485], ["C", 0.3333, 0.1667, 0.4485], ["C", 0.5, 0.5, 0.4485], ["C", 0.6667, 0.8333, 0.4485], ["C", 0.5, 1.0, 0.4485], ["C", 0.6667, 0.3333, 0.4485], ["C", 0.8333, 0.6667, 0.4485], ["C", 0.8333, 0.1667, 0.4485], ["Si", 1.0, 0.5, 0.4043], ["Si", 0.1667, 0.8333, 0.4043], ["Si", 0.0, 0.0, 0.4043], ["Si", 0.1667, 0.3333, 0.4043], ["Si", 0.3333, 0.6667, 0.4043], ["Si", 0.3333, 0.1667, 0.4043], ["Si", 0.5, 0.5, 0.4043], ["Si", 0.6667, 0.8333, 0.4043], ["Si", 0.5, 1.0, 0.4043], ["Si", 0.6667, 0.3333, 0.4043], ["Si", 0.8333, 0.6667, 0.4043], ["Si", 0.8333, 0.1667, 0.4043], ["C", 0.1667, 0.6667, 0.3896], ["C", 0.3333, 0.0, 0.3896], ["C", 0.1667, 0.1667, 0.3896], ["C", 0.3333, 0.5, 0.3896], ["C", 0.5, 0.8333, 0.3896], ["C", 0.5, 0.3333, 0.3896], ["C", 0.6667, 0.6667, 0.3896], ["C", 0.8333, 0.0, 0.3896], ["C", 0.6667, 0.1667, 0.3896], ["C", 0.8333, 0.5, 0.3896], ["C", 0.0, 0.8333, 0.3896], ["C", 0.0, 0.3333, 0.3896], ["H", 0.1667, 0.6667, 0.3647], ["H", 0.3333, 0.0, 0.3647], ["H", 0.1667, 0.1667, 0.3647], ["H", 0.3333, 0.5, 0.3647], ["H", 0.5, 0.8333, 0.3647], ["H", 0.5, 0.3333, 0.3647], ["H", 0.6667, 0.6667, 0.3647], ["H", 0.8333, 0.0, 0.3647], ["H", 0.6667, 0.1667, 0.3647], ["H", 0.8333, 0.5, 0.3647], ["H", 0.0, 0.8333, 0.3647], ["H", 0.0, 0.3333, 0.3647], ["Si", 0.9991, 0.4983, 0.9992], ["Si", 0.1637, 0.8292, 0.0005], ["Si", 0.9977, 0.9972, 0.0007], ["Si", 0.1638, 0.3293, 0.9994], ["Si", 0.3314, 0.6624, 1.0], ["Si", 0.3258, 0.1609, 0.0006], ["Si", 0.5004, 0.4988, 0.0008], ["Si", 0.6633, 0.8315, 0.9998], ["Si", 0.4966, 0.0022, 0.0], ["Si", 0.6613, 0.3295, 0.9994], ["Si", 0.8319, 0.6633, 0.0], ["Si", 0.8313, 0.1649, 0.9983], ["C", 0.1659, 0.6639, 0.0145], ["C", 0.3294, 0.997, 0.0149], ["C", 0.1634, 0.1641, 0.015], ["C", 0.3328, 0.4974, 0.0145], ["C", 0.4967, 0.8332, 0.0138], ["C", 0.4956, 0.3296, 0.0142], ["C", 0.6668, 0.6663, 0.0145], ["C", 0.8306, 0.9978, 0.014], ["C", 0.6651, 0.1662, 0.0142], ["C", 0.8301, 0.4958, 0.0138], ["C", 0.9973, 0.8297, 0.0148], ["C", 0.9976, 0.3315, 0.0138], ["Si", 0.1668, 0.666, 0.0586], ["Si", 0.3325, 0.9992, 0.0588], ["Si", 0.1661, 0.1664, 0.0588], ["Si", 0.3331, 0.4994, 0.0586], ["Si", 0.4992, 0.8334, 0.0584], ["Si", 0.4989, 0.3325, 0.0586], ["Si", 0.6672, 0.6671, 0.0587], ["Si", 0.8327, 0.9996, 0.0583], ["Si", 0.6668, 0.167, 0.0584], ["Si", 0.8326, 0.4986, 0.0583], ["Si", 0.9992, 0.8325, 0.0587], ["Si", 0.9992, 0.3329, 0.0581], ["C", 0.1667, 0.5, 0.0733], ["C", 0.3333, 0.8333, 0.0733], ["C", 0.1667, 1.0, 0.0733], ["C", 0.3333, 0.3333, 0.0733], ["C", 0.5, 0.6667, 0.0733], ["C", 0.5, 0.1667, 0.0733], ["C", 0.6667, 0.5, 0.0733], ["C", 0.8333, 0.8333, 0.0733], ["C", 0.6667, 1.0, 0.0733], ["C", 0.8333, 0.3333, 0.0733], ["C", 0.0, 0.6667, 0.0733], ["C", 0.0, 0.1667, 0.0733], ["Si", 0.1667, 0.5, 0.1175], ["Si", 0.3333, 0.8333, 0.1175], ["Si", 0.1667, 1.0, 0.1175], ["Si", 0.3333, 0.3333, 0.1175], ["Si", 0.5, 0.6667, 0.1175], ["Si", 0.5, 0.1667, 0.1175], ["Si", 0.6667, 0.5, 0.1175], ["Si", 0.8333, 0.8333, 0.1175], ["Si", 0.6667, 1.0, 0.1175], ["Si", 0.8333, 0.3333, 0.1175], ["Si", 0.0, 0.6667, 0.1175], ["Si", 0.0, 0.1667, 0.1175], ["C", 0.1667, 0.6667, 0.1322], ["C", 0.3333, 0.0, 0.1322], ["C", 0.1667, 0.1667, 0.1322], ["C", 0.3333, 0.5, 0.1322], ["C", 0.5, 0.8333, 0.1322], ["C", 0.5, 0.3333, 0.1322], ["C", 0.6667, 0.6667, 0.1322], ["C", 0.8333, 0.0, 0.1322], ["C", 0.6667, 0.1667, 0.1322], ["C", 0.8333, 0.5, 0.1322], ["C", 0.0, 0.8333, 0.1322], ["C", 0.0, 0.3333, 0.1322], ["Si", 0.1667, 0.6667, 0.1762], ["Si", 0.3333, 0.0, 0.1762], ["Si", 0.1667, 0.1667, 0.1762], ["Si", 0.3333, 0.5, 0.1762], ["Si", 0.5, 0.8333, 0.1762], ["Si", 0.5, 0.3333, 0.1762], ["Si", 0.6667, 0.6667, 0.1762], ["Si", 0.8333, 0.0, 0.1762], ["Si", 0.6667, 0.1667, 0.1762], ["Si", 0.8333, 0.5, 0.1762], ["Si", 0.0, 0.8333, 0.1762], ["Si", 0.0, 0.3333, 0.1762], ["C", 1.0, 0.5, 0.1908], ["C", 0.1667, 0.8333, 0.1908], ["C", 0.0, 0.0, 0.1908], ["C", 0.1667, 0.3333, 0.1908], ["C", 0.3333, 0.6667, 0.1908], ["C", 0.3333, 0.1667, 0.1908], ["C", 0.5, 0.5, 0.1908], ["C", 0.6667, 0.8333, 0.1908], ["C", 0.5, 1.0, 0.1908], ["C", 0.6667, 0.3333, 0.1908], ["C", 0.8333, 0.6667, 0.1908], ["C", 0.8333, 0.1667, 0.1908], ["Si", 1.0, 0.5, 0.2349], ["Si", 0.1667, 0.8333, 0.2349], ["Si", 0.0, 0.0, 0.2349], ["Si", 0.1667, 0.3333, 0.2349], ["Si", 0.3333, 0.6667, 0.2349], ["Si", 0.3333, 0.1667, 0.2349], ["Si", 0.5, 0.5, 0.2349], ["Si", 0.6667, 0.8333, 0.2349], ["Si", 0.5, 1.0, 0.2349], ["Si", 0.6667, 0.3333, 0.2349], ["Si", 0.8333, 0.6667, 0.2349], ["Si", 0.8333, 0.1667, 0.2349], ["C", 0.1667, 0.6667, 0.2497], ["C", 0.3333, 0.0, 0.2497], ["C", 0.1667, 0.1667, 0.2497], ["C", 0.3333, 0.5, 0.2497], ["C", 0.5, 0.8333, 0.2497], ["C", 0.5, 0.3333, 0.2497], ["C", 0.6667, 0.6667, 0.2497], ["C", 0.8333, 0.0, 0.2497], ["C", 0.6667, 0.1667, 0.2497], ["C", 0.8333, 0.5, 0.2497], ["C", 0.0, 0.8333, 0.2497], ["C", 0.0, 0.3333, 0.2497], ["H", 0.1667, 0.6667, 0.2746], ["H", 0.3333, 0.0, 0.2746], ["H", 0.1667, 0.1667, 0.2746], ["H", 0.3333, 0.5, 0.2746], ["H", 0.5, 0.8333, 0.2746], ["H", 0.5, 0.3333, 0.2746], ["H", 0.6667, 0.6667, 0.2746], ["H", 0.8333, 0.0, 0.2746], ["H", 0.6667, 0.1667, 0.2746], ["H", 0.8333, 0.5, 0.2746], ["H", 0.0, 0.8333, 0.2746], ["H", 0.0, 0.3333, 0.2746], ["Ti", 0.3512, 0.4557, 0.8197], ["O", 0.1524, 0.8184, 0.9623], ["Ti", 0.1091, 0.0227, 0.9277], ["O", 0.0263, 0.1082, 0.904], ["O", 0.0156, 0.5115, 0.6783], ["O", 0.1952, 0.0228, 0.8047], ["Ti", 0.7025, 0.7197, 0.8046], ["O", 0.3465, 0.0033, 0.7261], ["O", 0.6474, 0.8827, 0.7855], ["O", 0.0968, 0.4017, 0.7377], ["O", 0.028, 0.8452, 0.9124], ["O", 0.339, 0.6825, 0.677], ["O", 0.2959, 0.112, 0.9043], ["O", 0.8394, 0.2436, 0.7803], ["O", 0.0446, 0.6097, 0.8445], ["Ti", 0.8927, 0.8894, 0.7526], ["O", 0.3411, 0.7571, 0.7843], ["O", 0.2042, 0.1413, 0.7353], ["O", 0.664, 0.1545, 0.7269], ["O", 0.651, 0.315, 0.676], ["Tm", 0.3598, 0.1541, 0.7689], ["O", 0.3163, 0.1446, 0.9618], ["O", 0.0339, 0.0132, 0.678], ["O", 0.54, 0.7898, 0.9032], ["O", 0.0242, 0.1583, 0.7806], ["Tm", 0.2626, 0.7067, 0.8311], ["O", 0.5941, 0.2797, 0.793], ["Ti", 0.5349, 0.6588, 0.8747], ["O", 0.7505, 0.0772, 0.8848], ["O", 0.538, 0.2945, 0.7358], ["Ti", 0.9388, 0.1647, 0.8765], ["O", 0.3358, 0.6465, 0.9609], ["O", 0.667, 0.8414, 0.6779], ["O", 0.4174, 0.9034, 0.8534], ["O", 0.8327, 0.6475, 0.9612], ["O", 0.1765, 0.4519, 0.8063], ["Ti", 0.6803, 0.5063, 0.9314], ["O", 0.4829, 0.1948, 0.8512], ["Tm", 0.6183, 0.6515, 0.7056], ["O", 0.3661, 0.5979, 0.85], ["O", 0.5225, 0.5146, 0.9621], ["O", 0.0049, 0.3606, 0.8855], ["O", 0.1073, 0.629, 0.9061], ["O", 0.2307, 0.2531, 0.8516], ["O", 0.2024, 0.6821, 0.725], ["O", 0.8459, 0.4765, 0.7456], ["O", 0.8184, 0.1446, 0.6769], ["O", 0.4915, 0.6005, 0.7938], ["Ti", 0.5646, 0.0691, 0.8619], ["O", 0.5136, 0.8609, 0.7275], ["O", 0.6427, 0.822, 0.9614], ["Ti", 0.3863, 0.2597, 0.8753], ["O", 0.8833, 0.89, 0.7959], ["O", 0.9421, 0.1052, 0.8358], ["Ti", 0.7137, 0.306, 0.7573], ["O", 0.5278, 0.342, 0.9096], ["Ti", 0.9494, 0.5014, 0.8758], ["Ti", 0.2331, 0.5152, 0.7077], ["O", 0.19, 0.374, 0.6783], ["Ti", 0.0442, 0.336, 0.7756], ["O", 0.8399, 0.5349, 0.9089], ["Ti", 0.4707, 0.1699, 0.9351], ["Ti", 0.1695, 0.018, 0.7059], ["Ti", 0.5188, 0.1833, 0.7023], ["O", 0.5415, 0.0951, 0.9054], ["Ti", 0.6385, 0.3917, 0.8297], ["O", 0.7307, 0.7154, 0.7512], ["O", 0.0224, 0.8524, 0.7315], ["Ti", 0.133, 0.1378, 0.8155], ["O", 0.8195, 0.1552, 0.9607], ["O", 0.178, 0.8392, 0.6789], ["O", 0.3065, 0.2957, 0.7945], ["O", 0.5028, 0.4486, 0.85], ["O", 0.506, 0.002, 0.6774], ["O", 0.3601, 0.5174, 0.909], ["Tm", 0.1485, 0.4627, 0.9292], ["O", 0.1638, 0.3283, 0.962], ["Tm", 0.6587, 0.0011, 0.9316], ["Ti", 0.7025, 0.0162, 0.7061], ["O", 0.6835, 0.0873, 0.8271], ["Ti", 0.4868, 0.6449, 0.937], ["Tm", 0.9785, 0.6375, 0.7111], ["Ti", 0.4739, 0.7419, 0.7651], ["O", 0.8219, 0.6606, 0.6801], ["O", 0.0111, 0.5145, 0.961], ["O", 0.6687, 0.7579, 0.8444], ["O", 0.4979, 0.0224, 0.9616], ["O", 0.8259, 0.9959, 0.7313], ["O", 0.6376, 0.6228, 0.9085], ["Ti", 0.0167, 0.6861, 0.9344], ["O", 0.3456, 0.1546, 0.6778], ["O", 0.6377, 0.3269, 0.9602], ["O", 0.0041, 0.9944, 0.9628], ["Ti", 0.7969, 0.0606, 0.8022], ["O", 0.4034, 0.583, 0.731], ["Ti", 0.3438, 0.8399, 0.7069], ["O", 0.735, 0.5721, 0.8113], ["O", 0.7696, 0.3838, 0.8536], ["O", 0.4961, 0.489, 0.6759]]}, "definitions": "The barrier for holes is the channel's valence edge less the insulator's, and that for electrons is the insulator's conduction edge less the channel's. By our own rule, the glass's valence edge passes over one filled level for every 20 anions, which in oxides usually puts it 0.2 to 0.7 eV under the highest, and with nitrogen can put it further. Its conduction edge passes over up to as many empty levels that are spread over fewer than ten atoms.", "run_times": ["r²SCAN and HSE06 on the channel's crystal in our DFT code (8 atoms): 8 s on 16 vCPUs (Intel Xeon).", "melt, quench and vibrations of the glass with PET-MAD, 6 runs (116 atoms): 1,499 to 2,337 s each on 4 vCPUs (AMD EPYC, Intel Xeon).", "r²SCAN relaxation of the glass in our DFT code, 6 runs (116 atoms): 326 to 1,073 s each on 16 vCPUs (AMD EPYC, Intel Xeon).", "levels of the glass in our DFT code, once with HSE06 and twice with dielectric-dependent PBE0, 6 runs (116 atoms): 380 to 905 s each on 16 vCPUs (AMD EPYC, Intel Xeon).", "melt and quench of the insulator on the channel with PET-MAD, 10 runs (267 atoms): 1,187 to 3,326 s each on 16 vCPUs (AMD EPYC, Intel Xeon).", "r²SCAN relaxation of the stack in our DFT code, 10 runs (363 atoms): 190 to 526 s each on 16 vCPUs (AMD EPYC, Intel Xeon)."]}